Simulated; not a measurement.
{"material": "amorphous SiO₂/largely crystalline HfO₂ with an oxide layer of 75% B and 25% Nb", "family": "dipole layers between amorphous silica and largely crystalline hafnia", "design": {"dopant": "Nb", "codopant": "B", "share": 75}, "added_cations_1e14_per_cm2": {"B": 5.44, "Nb": 1.81}, "method": "Learned potentials made this structure. NEP89 quenched the two films, and PET-MAD relaxed them, and then, with every mass set to 25 u, melted the middle of the stack at 5000 K, held it at 3200 K for 4.5 ps, cooled it to 1400 K in 9 ps and then to 100 K, and relaxed it. r²SCAN at 500 eV (PAW, Γ point, dipole correction) then relaxed it for up to 12 steps, towards 0.12 eV/Å. Atoms tagged 0 stayed where the potentials put them, and those tagged 2 moved as one body. The undoped stacks' and crystalline oxides' values were calculated beforehand in the DFT code, with the same PAW files. A threshold shift is the vacuum step of a blank, which is the same stack with a layer of HfO₂, less this stack's.", "check_against_measurements": "This method missed its check: for six elements, differences between mean shifts were 0.32 V off, where 0.25 was allowed and predicting no change gives 0.44. That supports a large change's direction, and not its size. The other quantities are unchecked. No measured shift was compared for B. No measured shift was compared for Nb.", "limits": "There is no silicon channel, gate metal or fixed charge, and the layer was put at the interface by hand. The potentials have no explicit long-range electrostatics. PET-MAD's energies favour large dipoles more than r²SCAN's do, so it probably exaggerates differences between layers. The slab's free faces can set its gap. The melt's height is fixed by an assumed volume for each oxide, which the added thickness mostly repeats.", "note": "This is one small glass. Its step scatters from glass to glass by 0.6 to 1.2 V, depending on the layer, so only the mean of many is a prediction. A state's shares are as the DFT code divides it among the atoms, and another division would give other shares.", "zero_of_the_shifts": "The blank only adds HfO₂ to HfO₂, which should shift nothing, yet its vacuum step lies 0.26 ± 0.05 V from that of the stack with no layer, for an unknown cause. So the zero of these shifts is unsure by about that much, and those from the blank were mostly more negative than the measured ones. This layer's mean shift is negative from the blank and positive from the stack with no layer, so the calculation doesn't show which way it moves a threshold.", "threshold_shift_of_all_cells_V": {"mean": -0.099, "standard_error": 0.079, "cells": 126, "mean_from_the_stack_with_no_layer": 0.168}, "r2SCAN": {"vacuum_step_hafnia_less_silica_eV": -1.799, "slab_gap_eV": 3.414, "highest_filled_state_shares": {"O": 0.96, "Si": 0.0, "Hf": 0.04, "Nb": 0.0, "B": 0.0}, "lowest_empty_state_shares": {"O": 0.3, "Si": 0.0, "Hf": 0.07, "Nb": 0.6, "B": 0.03}, "threshold_shift_V": 0.915, "largest_force_left_eV_per_angstrom": 0.098, "dopants": {"B": {"effective_coordination_number": 2.96, "oxygen_bond_angstrom": 1.37, "share_of_its_oxygens_on_Si": 0.14, "share_of_its_oxygens_on_Hf": 0.57}, "Nb": {"effective_coordination_number": 4.83, "oxygen_bond_angstrom": 1.938, "share_of_its_oxygens_on_Si": 0.27, "share_of_its_oxygens_on_Hf": 0.64}}, "Si_O_Si_bridges": 45, "oxygens_on_one_Si": 6, "O_O_bonds": 0}, "structure_from_the_learned_potentials": {"cell_angstrom": [10.5, 10.5, 29.0], "elements": "O Si O O O O Si O O O Si O O Si O O Si Si Si O O Si O O O Si Si O Si O O O Si O O Si Si O O Si O Si O Si O O O O Si Si O O Si O O Si O O Si O O O O O O O Si O O O Si O O O Hf O O O O O Hf O O Hf O O Hf O O O Hf O O O Hf O O O Hf O Hf O O O O O O O O O O O Hf O O Hf Hf Hf O O Hf O O Hf Hf Hf Hf Hf Hf Hf O O O Hf Hf Hf O O O O O O Hf O O Nb O O O O B O O O Nb O B B O O O O B B O B", "tags": "0100100010110011011101001011001101001001100010000001001000010111011011111122122211121122122121122121112221121222221121222221212221111111211112121111111111111111111111", "positions_angstrom": [[7.891, 5.193, 6.426], [9.356, 1.736, 10.49], [6.822, 0.282, 8.156], [1.609, 0.13, 8.106], [1.872, 1.57, 10.396], [0.536, 1.276, 5.985], [8.693, 3.921, 7.09], [8.406, 7.182, 8.127], [2.978, 9.305, 11.956], [0.491, 7.145, 8.02], [8.916, 4.575, 10.219], [7.833, 1.732, 9.962], [2.058, 3.404, 5.476], [9.74, 7.282, 9.066], [9.656, 6.043, 10.196], [7.061, 8.856, 9.957], [4.563, 2.6, 8.365], [4.3, 9.16, 11.082], [3.223, 5.256, 11.556], [7.396, 4.544, 10.795], [5.439, 8.671, 7.859], [9.774, 9.316, 11.511], [3.94, 5.146, 5.337], [1.858, 6.798, 5.747], [9.66, 3.292, 10.962], [4.308, 0.776, 6.036], [6.152, 5.569, 10.873], [0.454, 8.798, 12.49], [6.03, 9.64, 9.01], [7.02, 7.79, 5.953], [5.578, 8.993, 12.103], [3.749, 1.73, 12.399], [7.302, 1.797, 8.422], [9.895, 8.623, 10.01], [4.41, 7.724, 5.592], [0.564, 7.515, 6.423], [6.972, 8.408, 11.521], [9.622, 7.086, 5.795], [4.414, 2.258, 5.287], [3.045, 2.436, 11.117], [9.7, 0.481, 11.472], [1.221, 1.483, 8.909], [6.127, 2.892, 8.462], [3.434, 6.524, 6.073], [2.943, 5.646, 10.014], [3.928, 3.719, 7.41], [5.436, 10.142, 5.679], [4.317, 1.161, 7.628], [8.194, 6.815, 6.547], [3.628, 3.622, 5.821], [8.135, 2.38, 7.138], [1.349, 8.073, 18.091], [0.884, 2.815, 6.405], [3.536, 6.479, 7.683], [10.138, 1.436, 9.113], [1.424, 10.497, 6.484], [8.848, 4.271, 8.651], [2.868, 0.084, 5.748], [5.616, 8.594, 6.242], [4.848, 5.124, 11.748], [0.703, 9.109, 6.166], [6.857, 6.817, 11.606], [2.484, 3.831, 11.737], [4.851, 10.258, 9.979], [10.112, 3.799, 6.317], [4.048, 2.716, 9.884], [4.043, 6.522, 9.204], [1.507, 2.741, 7.922], [5.544, 5.884, 9.383], [8.348, 8.894, 12.202], [4.398, 2.191, 13.825], [4.089, 7.884, 10.079], [4.483, 1.564, 18.2], [6.603, 9.914, 17.502], [10.049, 0.606, 22.183], [8.301, 9.989, 21.896], [1.207, 0.17, 18.529], [6.549, 9.667, 23.708], [8.3, 7.266, 21.704], [8.296, 2.016, 21.697], [10.353, 6.61, 18.228], [2.69, 3.428, 19.773], [7.321, 0.118, 14.528], [4.798, 8.52, 23.285], [10.374, 2.845, 15.312], [9.041, 0.916, 17.752], [1.298, 8.522, 23.289], [1.297, 4.743, 21.899], [6.34, 7.169, 16.365], [4.798, 9.99, 21.894], [8.298, 3.267, 23.283], [8.638, 9.112, 15.889], [8.299, 4.741, 21.897], [1.616, 2.424, 17.497], [5.049, 9.976, 18.955], [3.049, 1.975, 23.652], [3.053, 7.226, 23.661], [3.674, 1.5, 15.102], [6.548, 5.855, 22.188], [3.078, 0.348, 20.111], [10.251, 10.028, 17.1], [8.251, 6.199, 18.119], [4.796, 4.742, 21.898], [6.545, 7.227, 23.656], [6.547, 1.975, 23.651], [2.954, 5.822, 20.044], [5.977, 1.863, 13.73], [4.794, 7.267, 21.701], [4.283, 3.784, 14.07], [4.796, 2.016, 21.697], [10.045, 1.974, 23.656], [1.298, 9.991, 21.896], [3.048, 0.606, 22.182], [1.295, 7.269, 21.706], [9.307, 8.506, 18.179], [8.293, 1.547, 19.459], [8.3, 8.519, 23.287], [1.034, 4.09, 16.406], [3.047, 9.668, 23.709], [1.295, 2.018, 21.699], [4.797, 3.267, 23.283], [10.05, 9.666, 23.712], [10.046, 7.224, 23.665], [1.921, 9.206, 19.791], [10.048, 5.857, 22.191], [0.959, 2.111, 19.474], [1.296, 3.269, 23.285], [6.55, 0.604, 22.181], [3.047, 5.857, 22.19], [2.656, 8.302, 16.264], [9.963, 5.814, 20.041], [6.993, 3.165, 19.322], [6.481, 0.609, 19.999], [8.2, 4.87, 19.565], [4.772, 6.559, 19.328], [4.9, 2.956, 19.525], [6.547, 4.415, 23.71], [6.502, 5.765, 20.146], [10.044, 0.748, 20.183], [9.705, 3.168, 19.323], [9.58, 0.579, 15.191], [10.047, 4.414, 23.713], [2.929, 0.979, 16.814], [3.046, 4.415, 23.712], [3.818, 9.735, 17.304], [2.1, 8.077, 13.279], [1.264, 7.63, 14.932], [1.565, 10.098, 16.08], [1.5, 4.99, 18.366], [3.507, 8.558, 14.494], [5.102, 6.57, 16.275], [4.884, 5.645, 15.314], [4.759, 4.645, 18.604], [4.122, 6.96, 17.193], [7.399, 8.266, 17.508], [2.686, 4.679, 15.567], [3.927, 4.701, 15.008], [8.452, 10.222, 15.133], [3.699, 8.433, 19.588], [8.222, 2.326, 14.36], [2.6, 6.386, 12.568], [6.156, 8.11, 19.012], [7.165, 1.45, 14.191], [2.395, 4.736, 19.365], [10.355, 5.62, 16.563], [9.422, 1.987, 14.946]]}, "structure_after_r2SCAN": {"cell_angstrom": [10.5, 10.5, 29.0], "elements": "O Si O O O O Si O O O Si O O Si O O Si Si Si O O Si O O O Si Si O Si O O O Si O O Si Si O O Si O Si O Si O O O O Si Si O O Si O O Si O O Si O O O O O O O Si O O O Si O O O Hf O O O O O Hf O O Hf O O Hf O O O Hf O O O Hf O O O Hf O Hf O O O O O O O O O O O Hf O O Hf Hf Hf O O Hf O O Hf Hf Hf Hf Hf Hf Hf O O O Hf Hf Hf O O O O O O Hf O O Nb O O O O B O O O Nb O B B O O O O B B O B", "tags": "0100100010110011011101001011001101001001100010000001001000010111011011111122122211121122122121122121112221121222221121222221212221111111211112121111111111111111111111", "positions_angstrom": [[7.891, 5.193, 6.426], [9.351, 1.744, 10.479], [6.822, 0.282, 8.156], [1.609, 0.13, 8.106], [1.841, 1.527, 10.395], [0.536, 1.276, 5.985], [8.693, 3.921, 7.09], [8.406, 7.182, 8.127], [2.92, 9.248, 11.875], [0.491, 7.145, 8.02], [8.928, 4.577, 10.216], [7.828, 1.744, 9.962], [2.058, 3.404, 5.476], [9.74, 7.282, 9.066], [9.664, 6.048, 10.196], [7.045, 8.853, 9.968], [4.563, 2.6, 8.365], [4.273, 9.121, 11.05], [3.225, 5.188, 11.506], [7.415, 4.541, 10.806], [5.439, 8.671, 7.859], [9.718, 9.325, 11.483], [3.94, 5.146, 5.337], [1.858, 6.798, 5.747], [9.674, 3.292, 10.956], [4.308, 0.776, 6.036], [6.153, 5.541, 10.869], [0.395, 8.787, 12.446], [6.03, 9.64, 9.01], [7.02, 7.79, 5.953], [5.532, 8.978, 12.097], [3.691, 1.604, 12.324], [7.302, 1.797, 8.422], [9.854, 8.636, 9.99], [4.41, 7.724, 5.592], [0.564, 7.515, 6.423], [6.93, 8.397, 11.526], [9.622, 7.086, 5.795], [4.414, 2.258, 5.287], [3.019, 2.384, 11.082], [9.665, 0.482, 11.465], [1.221, 1.483, 8.909], [6.127, 2.892, 8.462], [3.434, 6.524, 6.073], [2.961, 5.571, 9.965], [3.928, 3.719, 7.41], [5.436, 10.142, 5.679], [4.317, 1.161, 7.628], [8.194, 6.815, 6.547], [3.628, 3.622, 5.821], [8.135, 2.38, 7.138], [1.157, 7.916, 17.895], [0.884, 2.815, 6.405], [3.536, 6.479, 7.683], [10.133, 1.438, 9.104], [1.424, 10.497, 6.484], [8.848, 4.271, 8.651], [2.868, 0.084, 5.748], [5.616, 8.594, 6.242], [4.846, 5.065, 11.728], [0.703, 9.109, 6.166], [6.819, 6.807, 11.61], [2.469, 3.776, 11.706], [4.823, 10.228, 9.961], [10.112, 3.799, 6.317], [4.034, 2.688, 9.875], [4.059, 6.476, 9.188], [1.507, 2.741, 7.922], [5.561, 5.845, 9.372], [8.306, 8.9, 12.202], [4.292, 2.104, 13.742], [4.1, 7.826, 10.076], [4.298, 1.432, 18.037], [6.435, 9.812, 17.318], [9.839, 0.452, 21.954], [8.092, 9.836, 21.667], [1.004, 0.028, 18.317], [6.34, 9.514, 23.479], [8.091, 7.113, 21.475], [8.087, 1.863, 21.468], [10.141, 6.459, 18.002], [2.48, 3.288, 19.573], [7.149, 0.089, 14.382], [4.589, 8.367, 23.056], [10.339, 2.674, 15.052], [8.89, 0.799, 17.513], [1.088, 8.369, 23.06], [1.088, 4.59, 21.67], [6.177, 7.108, 16.096], [4.588, 9.837, 21.664], [8.088, 3.114, 23.054], [8.448, 9.002, 15.656], [8.089, 4.588, 21.668], [1.436, 2.301, 17.301], [4.866, 9.836, 18.762], [2.84, 1.822, 23.423], [2.844, 7.073, 23.432], [3.59, 1.372, 14.998], [6.339, 5.702, 21.958], [2.864, 0.204, 19.892], [10.081, 9.897, 16.859], [8.042, 6.068, 17.899], [4.587, 4.589, 21.668], [6.336, 7.074, 23.427], [6.338, 1.822, 23.421], [2.755, 5.676, 19.821], [5.885, 1.923, 13.663], [4.585, 7.114, 21.472], [4.048, 3.678, 13.958], [4.587, 1.863, 21.468], [9.835, 1.82, 23.426], [1.088, 9.838, 21.667], [2.838, 0.452, 21.952], [1.086, 7.116, 21.477], [9.127, 8.372, 17.939], [8.091, 1.399, 19.214], [8.09, 8.366, 23.058], [0.874, 3.976, 16.202], [2.838, 9.515, 23.48], [1.085, 1.865, 21.47], [4.587, 3.114, 23.053], [9.84, 9.513, 23.483], [9.836, 7.071, 23.436], [1.716, 9.055, 19.572], [9.838, 5.704, 21.961], [0.749, 1.963, 19.252], [1.087, 3.116, 23.056], [6.341, 0.451, 21.952], [2.838, 5.704, 21.96], [2.498, 8.161, 16.115], [9.746, 5.668, 19.815], [6.78, 3.016, 19.108], [6.309, 0.445, 19.796], [7.982, 4.727, 19.334], [4.573, 6.424, 19.099], [4.697, 2.843, 19.331], [6.338, 4.262, 23.481], [6.289, 5.608, 19.92], [9.825, 0.593, 19.957], [9.494, 3.019, 19.101], [9.458, 0.435, 14.943], [9.838, 4.261, 23.484], [2.756, 0.851, 16.654], [2.837, 4.262, 23.483], [3.636, 9.611, 17.148], [2.03, 8.007, 13.155], [1.155, 7.491, 14.788], [1.415, 9.976, 15.891], [1.276, 4.846, 18.173], [3.415, 8.459, 14.396], [4.95, 6.493, 16.042], [4.718, 5.577, 15.08], [4.537, 4.508, 18.375], [3.993, 6.84, 17.002], [7.219, 8.156, 17.286], [2.508, 4.672, 15.43], [3.736, 4.642, 14.848], [8.289, 10.124, 14.914], [3.499, 8.29, 19.385], [8.159, 2.25, 14.166], [2.573, 6.317, 12.493], [5.967, 7.961, 18.777], [7.058, 1.427, 14.055], [2.187, 4.59, 19.157], [10.136, 5.456, 16.349], [9.352, 1.848, 14.708]]}, "run_times": ["melt and quench of 2 cells with the learned potential PET-MAD, 64 runs (166 atoms): 2,622 to 7,358 s each on 4 vCPUs (AMD EPYC, Intel Xeon).", "r²SCAN relaxation, 128 runs (166 atoms): 108 to 1,376 s each on 16 vCPUs (AMD EPYC, Intel Xeon).", "HSE06 single point, 4 runs (166 atoms): 600 to 848 s each on 16 vCPUs (AMD EPYC, Intel Xeon)."]}